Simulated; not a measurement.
{"formula": "Ag3NbSe2S2", "space_group": "Cmm2", "property": "point defect", "of": {"defect": "Nb on Ag's site", "site": ["Ag", "2a", 0, 0, 0]}, "method": {"name": "r²SCAN+rVV10 supercell at one k-point, searched from several starting structures in PBEsol, corrected for its size, and set against HSE06's band edges", "program": "VASP 6.6.1, with our DFT code for the band edges and the permittivity, our DFT code for the search for higher spins, and pydefect 0.10.1 for the correction"}, "notes": ["Charges from +4 to −2 were calculated, in a supercell of 48 atoms whose images lie 10.7 Å apart. There, at one mean-value k-point, away from Γ, VASP relaxed 26 defect structures with PBEsol, and then, with r²SCAN+rVV10, the best at each charge that the defect held. A relaxation stops, often at its first step in the second functional, once it is predicted to gain under 4 meV more in the first or 8 meV in the second, and that gain is counted. One that runs out of steps may have up to 50 meV left. The size correction (after Kumagai and Oba) uses a static permittivity of 5.5 to 5.7 by axis. Of two sites it is on the one that is lowest at a charge of +4, by 0.25 eV in PBEsol. Its other charges were started only there, and on another site its levels may differ.", "Where Nb has a partly filled d or f shell, its levels are less sure, since r²SCAN misplaces such a shell.", "The remaining notes are on the crystal's structure and ground state.", "r²SCAN+rVV10 puts Cu's and Ag's filled d levels too high, so such a compound's gap is typically 0.6 to 1.1 eV too narrow, and can close."], "caution": "Some of these results are doubtful; see the notes after them.", "values": {"host_band_gap_eV": 2.28, "stable_charges": [1, 0, -1], "further_charges_may_be_stable": true, "transition_levels": [{"charges": "+1/0", "above_valence_band_eV": 0.78, "below_conduction_band_eV": 1.5}, {"charges": "0/-1", "above_valence_band_eV": 1.95, "below_conduction_band_eV": 0.33}], "formation_energy_with_fermi_level_at_valence_band_top_eV": {"+1": 2.01, "0": 2.79, "-1": 4.74, "-2": 7.5}, "formation_energy_with_fermi_level_in_mid_gap_eV": 2.79, "growth_for_these_energies": {"favours_the_defect": "most", "chemical_potentials_from_elements_at_0_K_eV": {"Nb": -3.05, "Ag": -0.16}, "in_equilibrium_with": ["the phases into which the crystal would decompose, in its place", "solid AgSe₂ (structure by analogy)", "solid Ag₂Se from the Materials Project", "solid NbSe₃ from the Materials Project"]}, "opposite_growth": {"chemical_potentials_from_elements_at_0_K_eV": {"Nb": -3.29, "Ag": -0.16}, "in_equilibrium_with": ["the phases into which the crystal would decompose, in its place", "solid AgNb₃S₆ (structure by analogy)", "solid AgNbS₃ (structure by analogy)"], "adds_to_formation_energy_eV": 0.23}, "unpaired_electrons": {"+1": 1, "0": 0, "-1": 1}, "capture_of_a_carrier": {"charge_before": 1, "captures": "electron", "zero_phonon_line_eV": 1.5, "relaxation_energy_eV": 0.04, "mean_phonon_energy_meV": null, "huang_rhys_factor": null, "classical_barrier_to_nonradiative_capture_eV": null, "emission_peak_if_radiative_eV": 1.46, "emission_width_at_300_K_eV": 0.11}}, "structure": {"cell": {"a": 8.347, "b": 8.773, "c": 6.051}, "sites": [["Ag", "2a", 0, 0, 0], ["Ag", "4c", 0.25, 0.25, 0.4981], ["Nb", "2a", 0, 0, 0.4995], ["Se", "4d", 0.2452, 0, 0.7348], ["S", "4e", 0, 0.2163, 0.2748]], "relaxed_in": "r²SCAN+rVV10", "starting_structure": "a calculated one from the Open Quantum Materials Database"}, "ground_state": {"method": "r²SCAN+rVV10", "program": "our DFT code", "energy_above_hull_meV_per_atom": 60, "magnetic_order": "none"}, "notes_on_the_results": {"notes": ["Aligned by the mean electrostatic potential, HSE06's valence-band top lies 0.34 eV below r²SCAN+rVV10's, and its conduction-band bottom 0.30 eV above r²SCAN+rVV10's, whose gap is 1.64 eV with the supercell's settings. Unless it is said below, a deep level stays put while those edges move, so its depth changes by that edge's shift.", "At a charge of +1, with one unpaired electron and 84% of the atoms' spin on three Nb, it has 2 S at 2.38 Å, 2 Se at 2.51 Å and 2 Nb at 2.99 to 3.07 Å, where Ag had 2 S at 2.52 Å, 2 Se at 2.60 Å and 2 Nb at 3.03 Å. At a charge of 0, it has 2 S at 2.38 Å, 2 Se at 2.51 Å and 2 Nb at 2.99 to 3.07 Å, where Ag had 2 S at 2.52 Å, 2 Se at 2.60 Å and 2 Nb at 3.03 Å. At a charge of −1, with one unpaired electron and 57% of the atoms' spin on one Nb, it has 2 S at 2.38 Å, 2 Se at 2.52 Å and 2 Nb at 2.99 to 3.08 Å, where Ag had 2 S at 2.52 Å, 2 Se at 2.60 Å and 2 Nb at 3.03 Å.", "These energies put the crystal 60 meV per atom above its competing phases of other formulas, so it is taken as level with them, which narrows the chemical potentials' range or fixes them.", "Where a closed shell's last filled and first empty orbitals lay close in energy and were at least partly localised, our DFT code relaxed it in r²SCAN+rVV10 both without spin and as a triplet. For the charge of +2, where they lay 0.35 eV apart, the triplet was then relaxed in VASP too, and there it lies 0.06 eV higher than the closed shell. So the spin at +2 is unsure in r²SCAN+rVV10. For the charge of 0, where they lay 0.66 eV apart, the triplet lies 0.23 eV higher than the closed shell. For the charge of −2, where they lay 0.04 eV apart, the triplet puts an electron into the conduction band, and so isn't counted as a state of the defect; its total energy is 0.17 eV lower than the closed shell's. With the true, wider gap the defect might hold such a triplet, so the spin at −2 is unsure in r²SCAN+rVV10. No state with opposed spins and no net moment was sought.", "At a charge of +1 the defect can capture an electron from the conduction-band bottom, which frees 1.50 eV. The atoms then move, by 2.6 amu^½ Å in mass-weighted distance, and give 0.04 eV to phonons, so the emission peaks at 1.46 eV. Of that relaxation, 0.02 eV is the correction for the cell's size, mostly for the ions' polarisation beyond it. The motion and its forces are only those within the cell. They relax too little within the cell for the phonons' energy to be told from noise, but by a classical estimate the band is 0.11 eV wide at half its height at 300 K. As it came, that energy is 29 meV, for a Huang–Rhys factor of 1.6, which is only for information. The two states' parabolas cross 11.9 eV up, which is the classical barrier to capture without light. Any error in HSE06's gap passes into these energies. This isn't the light of a transition within Nb's own d or f shells, which wasn't calculated. With so little relaxation the barrier can't be told from noise either. In our tests in GaN, this method's emission peaks were 0.15 to 0.9 eV too low.", "This method gives each carrier all of its band edge's move from r²SCAN to HSE06, or none of it, though a carrier may really take a part. Carriers that several atoms near the defect share are given none, which may leave the calculated state too low at a charge of +2 and +1. So the energy at a charge of +2 turns on that, and isn't settled.", "These numbers aren't settled, and are only for information. With the Fermi level at the valence-band top, the formation energy came out at 2.32 eV at a charge of +2.", "No growth is in equilibrium with so unstable a crystal. Its own atoms' chemical potentials are on average 0.06 eV higher than those that are used, and one element's may be many times that, which would shift the formation energies, but not the levels.", "Each charge's spin was chosen at a k-point that splits degenerate levels, and in PBEsol unless another came close there or a triplet was run as above, so a higher one may be the true one. Only the nearest neighbours are listed, so longer bonds may be left out."], "on_the_method": {"known_error": "This sort of defect wasn't checked systematically, but donors' levels deeper than 0.1 eV were 0.4 eV from measured ones on average, and anion vacancies' 0.6 eV; formation energies were 0.5 eV off for Schottky and Frenkel pairs, nearly all in halides, and a like calculation of neutral oxygen vacancies was 0.8 eV off."}}, "run_times": {"this_property": ["Our DFT code, r²SCAN single point, 2 runs (8 atoms): 8 s (48 k-points) and 15 s (180 k-points) on 4 vCPUs (AMD EPYC).", "Our DFT code, r²SCAN single point with band energies, 3 runs (8 atoms, 48 k-points): from 15 s (bands at 7 k-points) to 20 s (bands at 70 k-points) on 4 vCPUs (AMD EPYC), summing to 52 s.", "Our DFT code, HSE06 single point with band energies (8 atoms, 54 k-points, bands at 4 k-points): 70 s on 16 vCPUs (AMD EPYC).", "Our DFT code, r²SCAN single point with band energies (8 atoms, 108 k-points, bands at 4 k-points): 11 s on 4 vCPUs (AMD EPYC).", "Our DFT code, r²SCAN DFPT Γ-point phonons, permittivity and Born charges with their ground state (8 atoms, 105 k-points, further k-points of its own for the field's response): 35 s on 16 vCPUs (AMD EPYC).", "pydefect, finite-size charge corrections, 28 runs: 2 to 3 s each on 4 vCPUs, summing to 61 s.", "Our DFT code, r²SCAN+rVV10 relaxation of a supercell's atoms, to compare its spins, 6 runs (48 atoms, 1 k-point, 3 steps): from 67 s to 3.9 min (spin-polarised) on 4 vCPUs (Intel Xeon), summing to 14 min.", "Its runs, timed or not, include those on the perfect crystal, and any on an element, but not those behind its hull of competing phases."]}}